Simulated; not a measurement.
{"material": "AlN with Mg on 8.33% of the cation sites and Zr on 8.33% of the cation sites, as a (0001) film at +3% biaxial strain", "wanted": "its permittivity, stiffness and piezoelectric constants", "series": ["AlN with 4 Mg on cation sites and 4 X on cation sites, in a cell of 48 formula units, as a film at +3% strain: the element X changes", "AlN with 4 Mg on cation sites and 4 Zr on cation sites, in a cell of 48 formula units, as a film: the strain changes", "AlN with 4 X on cation sites and 4 Zr on cation sites, in a cell of 48 formula units, as a film at +3% strain: the element X changes", "AlN with n Mg on cation sites and n Zr on cation sites, in a cell of 48 formula units, as a film at +3% strain: the number n changes"], "method": "Plane-wave PAW DFT in our DFT code, at 0 K, in a neutral periodic cell of 48 formula units, Al40Mg4Zr4N48, with a smooth cutoff centred at 570 eV (510 in HSE06). Structures were searched with the learned potential PET-MAD, and relaxed on the forces of r²SCAN+rVV10. The cations are in one fixed quasi-random arrangement. The film is a bulk cell with no surfaces, whose plane is held at this strain from the same composition's stress-free wurtzite phase (positive is tensile). Its height is free. Values in r²SCAN, PBEsol and LDA are each relaxed again in that functional, on its own lattice. Gaps are between the last filled and the first empty level on four k-points that include Γ, after a search for lower electronic states, and HSE06's are on the r²SCAN+rVV10 structures. Optical permittivities and Born charges are by perturbation theory, on k-points that our DFT code refines. The ions' harmonic response, the stiffness and the Berry phases are by finite differences on the k-point (¼, ¼, ¼).", "definitions": "Permittivities are relative and at fixed strain, stiffnesses are at fixed field, and piezoelectric constants are the proper ones. All are those of one domain, with no part from moving walls, hopping defects or a change of phase. Axis 3 is c, from a cation to the anion that it bonds along c, and the tensors are averaged about it. d33f = e33/C33 and e31f = e31 − e33·C13/C33 are a clamped film's, kt² = e33²/(e33² + ε₀·ε33·C33), and the sound speed is the longitudinal one at open circuit. Stiffnesses are the slopes of the stress in the strained state, and C13 is that of σ3. The effective polar frequency is that at which one vibration with all the Born charges' strength would give the ions' part of the permittivity. The shifts are means along axis 3, for a field or a strain along it, and linearity is tested only there. Coordinations are Hoppe's effective ones.", "known_errors": ["Mean errors of r²SCAN+rVV10 against measurements at room temperature, with marks that were set beforehand: undoped wurtzites' stiffness, 5% on 15 values (mark 10%); undoped wurtzites' piezoelectric constants, 17% on 6 values (mark 20%); undoped wurtzites' static permittivity, 8% on 5 values (mark 15%); AlScN's stiffness, 5% on 14 values (mark 10%) and 8% on 6 changes with doping (mark 50%); AlScN's piezoelectric constants e, 10% on 11 values (mark 20%) and 22% on 2 changes with doping (mark 50%); AlScN's piezoelectric constants d, 13% on 7 values (mark 30%); d33 in wurtzite alloys other than AlScN, 57% on 4 values (mark 30%), which misses; their gain in d33, 37% on 6 changes with doping (mark 50%); AlN alloys' coupling, 36% on 7 values (mark 30%) and 65% on 2 changes with doping (mark 50%), which misses; AlN alloys' sound speed, 6% on 5 values (mark 7%) and 20% on 3 changes with doping (mark 50%); AlN alloys' static permittivity, 19% on 8 values (mark 20%); wurtzites' optical permittivity, 12% on 11 values (mark 10%) and 37% on 5 changes with doping (mark 50%), which misses.", "For AlN and its alloys alone, the sizes were off by these amounts: static permittivity −35 to +15% (9 values); constants e −13 to +24% (14 values); constants d −22 to +28% (9 values); coupling −4 to +94% (7 values); stiffness −16 to +14% (19 values); optical permittivity −6 to −3% (3 values).", "Most alloys' measured values are films' or resonators', and laboratories differ by up to about half, so that error may not all be the method's. Strained films, GaN's piezoelectric constants and hosts other than AlN, GaN and ZnO weren't checked against measurements.", "Against denser k-meshes, in three alloys, the semilocal permittivities, stiffnesses and e33 moved by 0.2% at most, and the shears' e by under 2%.", "In 8 polar cells VASP, along our DFT code's patterns of shifts, differed on average by 12.6% in the ions' part of ε33, 1.2% in e33 and 0.3% in C33.", "In 12 nitride alloys, the standard deviation between two or three quasi-random arrangements was 0 to 8% in e33, 1 to 12% in d33f and 0 to 5% in ε33."], "phases": {"wurtzite": {"static_permittivity_33": {"r²SCAN+rVV10": 12.45, "r²SCAN": 12.4, "PBEsol": 13.6, "LDA": 13.31}, "static_permittivity_11": {"r²SCAN+rVV10": 9.14, "r²SCAN": 9.19, "PBEsol": 9.68, "LDA": 9.45}, "optical_permittivity_33": {"r²SCAN+rVV10": 4.88, "r²SCAN": 4.85, "PBEsol": 5.37, "LDA": 5.26}, "optical_permittivity_11": {"r²SCAN+rVV10": 4.64, "r²SCAN": 4.63, "PBEsol": 5.06, "LDA": 4.97}, "e33_C_per_m2": {"r²SCAN+rVV10": 2.78, "r²SCAN": 2.68, "PBEsol": 2.97, "LDA": 3.09}, "e31_C_per_m2": {"r²SCAN+rVV10": -0.52, "r²SCAN": -0.48, "PBEsol": -0.58, "LDA": -0.62}, "e15_C_per_m2": {"r²SCAN+rVV10": -0.12, "r²SCAN": -0.11, "PBEsol": -0.14, "LDA": -0.16}, "d33f_pm_per_V": {"r²SCAN+rVV10": 12.91, "r²SCAN": 12.29, "PBEsol": 15.81, "LDA": 15.98}, "e31f_C_per_m2": {"r²SCAN+rVV10": -1.99, "r²SCAN": -1.84, "PBEsol": -2.37, "LDA": -2.54}, "thickness_coupling_kt2_percent": {"r²SCAN+rVV10": 24.5, "r²SCAN": 23.1, "PBEsol": 28.1, "LDA": 29.5}, "C33_GPa": {"r²SCAN+rVV10": 215, "r²SCAN": 218, "PBEsol": 188, "LDA": 193}, "C11_GPa": {"r²SCAN+rVV10": 311, "r²SCAN": 309, "PBEsol": 292, "LDA": 306}, "C12_GPa": {"r²SCAN+rVV10": 108, "r²SCAN": 104, "PBEsol": 107, "LDA": 114}, "C13_GPa": {"r²SCAN+rVV10": 114, "r²SCAN": 110, "PBEsol": 113, "LDA": 120}, "C44_GPa": {"r²SCAN+rVV10": 122, "r²SCAN": 122, "PBEsol": 113, "LDA": 118}, "sound_speed_along_c_km_per_s": {"r²SCAN+rVV10": 9.16, "r²SCAN": 9.17, "PBEsol": 8.79, "LDA": 8.89}, "gap_eV": {"r²SCAN+rVV10": 2.76, "r²SCAN": 2.79, "PBEsol": 2.34, "LDA": 2.32, "HSE06": 3.57}, "lattice_constants_A": {"r²SCAN+rVV10": [3.269, 4.874], "r²SCAN": [3.273, 4.887], "PBEsol": [3.278, 4.864], "LDA": [3.253, 4.82]}, "what_explains_them_in_r²SCAN+rVV10": {"c_over_a": 1.491, "mean_u": 0.3983, "least_and_most_buckling_of_a_column_A": [0.26, 0.57], "volume_per_cation_site_A3": 22.56, "density_g_per_cm3": 3.394, "by_element": {"Al": {"coordination": 3.9, "bond_A": 1.921, "bader_charge_e": 2.49, "born_charge_11_33_e": [2.58, 2.79], "shift_against_N_pm_per_MV_per_cm": 0.29, "shift_against_N_pm_per_percent_of_strain": 1.35}, "Mg": {"coordination": 4.0, "bond_A": 2.091, "bader_charge_e": 1.7, "born_charge_11_33_e": [1.83, 2.11], "shift_against_N_pm_per_MV_per_cm": 0.38, "shift_against_N_pm_per_percent_of_strain": 1.89}, "Zr": {"coordination": 4.1, "bond_A": 2.085, "bader_charge_e": 2.31, "born_charge_11_33_e": [3.76, 4.36], "shift_against_N_pm_per_MV_per_cm": 0.49, "shift_against_N_pm_per_percent_of_strain": 2.13}, "N": {"coordination": 3.9, "bond_A": 1.941, "bader_charge_e": -2.41, "born_charge_11_33_e": [-2.62, -2.87]}}, "mean_stress_in_the_plane_GPa": 10.6, "effective_polar_frequency_11_33_per_cm": [595, 501], "ions'_part_of_the_permittivity_33": {"linear": 7.57, "between fields of ±1 MV/cm": 7.56}, "with_the_ions_clamped": {"e33_C_per_m2": -0.27, "C33_GPa": 377}, "ions'_part_of_e33_C_per_m2": {"linear": 3.04, "between strains of ±0.5%": 3.05}}}}, "changes": {"from": "AlN with Mg on 8.33% of the cation sites and Zr on 8.33% of the cation sites, as a (0001) film at 0% biaxial strain", "the wurtzite phase's static permittivity along c": {"r²SCAN+rVV10": 1.31, "r²SCAN": 1.23, "PBEsol": 1.62, "LDA": 1.63, "methods_agree_on_the_sign": "yes"}, "the wurtzite phase's e33, in C/m²": {"r²SCAN+rVV10": 0.86, "r²SCAN": 0.82, "PBEsol": 0.96, "LDA": 0.99, "methods_agree_on_the_sign": "yes"}, "the wurtzite phase's d33 with its plane clamped, in pm/V": {"r²SCAN+rVV10": 6.6, "r²SCAN": 6.18, "PBEsol": 8.54, "LDA": 8.7, "methods_agree_on_the_sign": "yes"}, "the wurtzite phase's thickness coupling kt², in %": {"r²SCAN+rVV10": 13.6, "r²SCAN": 12.8, "PBEsol": 16.0, "LDA": 16.6, "methods_agree_on_the_sign": "yes"}, "the wurtzite phase's C33, in GPa": {"r²SCAN+rVV10": -89, "r²SCAN": -86, "PBEsol": -89, "LDA": -95, "methods_agree_on_the_sign": "yes"}}, "r²SCAN+rVV10_structure_of_the_wurtzite_phase": {"cell_A": [[9.808, 0.0, 0.0], [0.0, 11.326, 0.0], [0.0, 0.0, 9.749]], "fractional_positions": {"Al": "0.0003 0.9996 0.9996; 0.1655 0.2461 0.9988; 0.0017 0.1613 0.2521; 0.1632 0.4076 0.2487; 0.9982 0.9986 0.5033; 0.1629 0.2456 0.5033; 0.9996 0.1656 0.7507; 0.1632 0.4112 0.7534; 0.0071 0.5038 0.9945; 0.1595 0.7565 0.9934; 0.0027 0.6729 0.2548; 0.1615 0.9248 0.2531; 0.9961 0.5001 0.5079; 0.1596 0.7590 0.5079; 0.9997 0.6689 0.7501; 0.1653 0.9212 0.7519; 0.3318 0.0003 0.9992; 0.5010 0.2484 0.9999; 0.3316 0.1684 0.2510; 0.5013 0.4023 0.2483; 0.5026 0.2425 0.5037; 0.3342 0.1619 0.7517; 0.3328 0.4915 0.0005; 0.4980 0.7570 0.9884; 0.5026 0.9291 0.2555; 0.5046 0.7585 0.5114; 0.4977 0.9206 0.7520; 0.8327 0.2436 0.9937; 0.6660 0.1585 0.2527; 0.6699 0.9979 0.5037; 0.8332 0.2456 0.5061; 0.6649 0.1654 0.7519; 0.8362 0.4166 0.7568; 0.6609 0.4976 0.9888; 0.8422 0.7545 0.9947; 0.8358 0.9242 0.2530; 0.6732 0.4989 0.5126; 0.8366 0.7530 0.5071; 0.6717 0.6701 0.7543; 0.8365 0.9182 0.7527", "Mg": "0.3317 0.0023 0.4969; 0.5013 0.4089 0.7494; 0.3304 0.6691 0.7532; 0.6674 0.0000 0.9939", "Zr": "0.3268 0.6717 0.2262; 0.3318 0.4955 0.4927; 0.8377 0.4120 0.2357; 0.6688 0.6733 0.2389", "N": "0.9992 0.0029 0.1956; 0.1611 0.2474 0.1944; 0.9974 0.1648 0.4476; 0.1469 0.4098 0.4431; 0.9989 0.0032 0.6973; 0.1642 0.2477 0.6989; 0.9998 0.1657 0.9457; 0.1662 0.4136 0.9497; 0.0152 0.5100 0.1921; 0.1513 0.7626 0.1919; 0.9989 0.6644 0.4494; 0.1514 0.9138 0.4433; 0.0000 0.4993 0.7028; 0.1534 0.7585 0.6998; 0.0013 0.6658 0.9451; 0.1650 0.9195 0.9491; 0.3311 0.0029 0.2010; 0.5027 0.2423 0.1973; 0.3311 0.1846 0.4419; 0.5191 0.4102 0.4470; 0.3301 0.9993 0.7076; 0.4994 0.2337 0.6940; 0.3322 0.1678 0.9500; 0.4967 0.4153 0.9607; 0.3326 0.4832 0.2099; 0.4998 0.7688 0.1887; 0.3331 0.6803 0.4484; 0.5133 0.9132 0.4471; 0.3194 0.4926 0.6960; 0.5130 0.7546 0.7035; 0.3296 0.6630 0.9785; 0.4869 0.9143 0.9442; 0.6698 0.9990 0.2069; 0.8344 0.2355 0.1932; 0.6707 0.1647 0.4485; 0.8342 0.4158 0.4506; 0.6706 0.9998 0.7013; 0.8346 0.2522 0.7004; 0.6664 0.1794 0.9432; 0.8372 0.4174 0.9598; 0.6548 0.4942 0.1895; 0.8477 0.7582 0.1939; 0.6691 0.6649 0.4526; 0.8352 0.9149 0.4494; 0.6810 0.5063 0.7056; 0.8351 0.7509 0.7003; 0.6689 0.6684 0.9580; 0.8477 0.9117 0.9439"}}, "run_times": ["one phase's search with PET-MAD, and its r²SCAN+rVV10 relaxations in our DFT code (96 atoms): 162 s on 4 vCPUs (AMD EPYC).", "one phase's search with PET-MAD, and its r²SCAN+rVV10 relaxations in our DFT code (96 atoms): 140 s on 8 vCPUs (AMD EPYC).", "one phase's r²SCAN+rVV10 relaxations in our DFT code as a clamped film, with starts and steps from PET-MAD (96 atoms): 105 s on 8 vCPUs (AMD EPYC).", "r²SCAN+rVV10 relaxations and responses to fields and strains, for 1 phase, in our DFT code (96 atoms): 1,112 s on 16 vCPUs (Intel Xeon).", "the phases relaxed again in r²SCAN, in our DFT code, with steps from PET-MAD (96 atoms): 125 s on 8 vCPUs (Intel Xeon).", "r²SCAN relaxations and responses to fields and strains, for 1 phase, in our DFT code (96 atoms): 668 s on 16 vCPUs (Intel Xeon).", "the phases relaxed again in PBEsol, in our DFT code, with steps from PET-MAD (96 atoms): 98 s on 8 vCPUs (Intel Xeon).", "PBEsol relaxations and responses to fields and strains, for 1 phase, in our DFT code (96 atoms): 710 s on 16 vCPUs (Intel Xeon).", "the phases relaxed again in LDA, in our DFT code, with steps from PET-MAD (96 atoms): 67 s on 8 vCPUs (Intel Xeon).", "LDA relaxations and responses to fields and strains, for 1 phase, in our DFT code (96 atoms): 421 s on 16 vCPUs (Intel Xeon).", "HSE06 single points in our DFT code, with a search for lower electronic states (96 atoms): 116 s on 16 vCPUs (AMD EPYC)."]}